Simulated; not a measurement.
{"formula": "Ce3NS3", "space_group": "Pnma", "property": "magnetic moments under pressure", "method": {"name": "r²SCAN, from cells of slightly less and more volume with the shape and atoms relaxed, at 0 K", "program": "dft", "known_error": "In our tests of r²SCAN on three strongly magnetic metals, the net moment's fall with pressure was within 12% of the measured one in two of them, but three times too small in YFe₂, and in 29 crystals whose d ln m/d ln V was 1 or more, another meta-GGA found no magnetic order in half, and typically differed by a factor of two in the rest."}, "notes": ["The remaining notes are on the crystal's structure and ground state.", "r²SCAN leaves the 4f electron of trivalent Ce at the Fermi level, which can make an insulator a metal. A partly filled 4f shell has several states in r²SCAN, and a calculation can end in one that is up to 0.1 eV per atom above the lowest.", "r²SCAN can give a metal moments that are too large, or that the real one lacks, and can choose the wrong order."], "caution": "Some of these results are doubtful; see the notes after them.", "values": {"log_moment_slope_with_log_volume": null, "hydrostatic_bulk_modulus_GPa": null}, "structure": {"cell": {"a": 12.252, "b": 4.061, "c": 13.082}, "sites": [["Ce", "4c", 0.0394, 0.25, 0.1507], ["Ce", "4c", 0.0847, 0.25, 0.6268], ["Ce", "4c", 0.2242, 0.25, 0.8668], ["N", "4c", 0.0485, 0.25, 0.7976], ["S", "4c", 0.0812, 0.25, 0.3924], ["S", "4c", 0.2705, 0.25, 0.2003], ["S", "4c", 0.3623, 0.25, 0.499]], "relaxed_in": "r²SCAN", "starting_structure": "a calculated one from the Materials Project"}, "ground_state": {"method": "r²SCAN", "program": "dft", "energy_above_hull_meV_per_atom": 0, "magnetic_order": "ferromagnetic", "kind_of_order_is_decided_in_this_method": false}, "notes_on_the_results": {"notes": ["Under pressure the energy jumps in a strained cell, as it does where the electrons end in another state, so no slope is given.", "Its elastic constants didn't settle whether the structure is mechanically stable, and these results are for it with its symmetry kept.", "The remaining notes are on the crystal's structure and ground state.", "The magnetic order is undecided, since the lowest states are too close to rank with confidence."]}, "run_times": {"this_property": ["r²SCAN relaxation in a fixed cell, 3 runs (28 atoms, 144 k-points, spin-polarised): from 11 min (3 steps) to 22 min (7 steps) on 16 vCPUs (AMD EPYC), summing to 54 min.", "r²SCAN relaxation in a fixed cell (28 atoms, 144 k-points, spin-polarised, 6 steps): 51 min on 32 vCPUs (AMD EPYC).", "r²SCAN relaxation in a fixed cell, with its SCF unconverged (28 atoms, 144 k-points, spin-polarised): 9.9 min on 16 vCPUs (AMD EPYC).", "Together these used 44 vCPU-hours."]}}